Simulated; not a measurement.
{"formula": "C15H9BrCrO3", "space_group": "P-1", "property": "effective masses", "method": {"name": "r²SCAN+rVV10 without spin–orbit coupling or phonons, as the bare bands' conductivity masses, averaged over each edge's carriers at 300 K", "program": "The DFT code and BoltzTraP2 26.3.1"}, "notes": ["A carrier's mass is the harmonic mean over directions.", "The distance to the next band is the least at one k-point, among the states within 0.1 eV of the edge.", "A density-of-states mass gives the effective density of states at 300 K, and can lie under the conductivity mass where a band isn't parabolic.", "Values are capped at 50 mₑ. A heavier mass is only rough, and the interpolation's noise can make it far too light.", "Coordinates of k are in the reciprocal axes of the conventional cell.", "The remaining notes are on the crystal's structure and ground state.", "In a crystal of molecules, the gap in r²SCAN+rVV10 was typically 35 to 45% narrower than by G₀W₀ in our tests."], "structure": {"cell": {"a": 7.195, "b": 7.275, "c": 14.207, "alpha": 79.5, "beta": 79.34, "gamma": 63.23}, "sites": [["Cr", "2i", 0.1716, 0.2741, 0.3322], ["H", "2i", 0.0672, 0.6804, 0.2065], ["H", "2i", 0.1362, 0.1834, 0.0339], ["H", "2i", 0.1347, 0.5152, 0.9471], ["H", "2i", 0.1693, 0.6708, 0.3669], ["H", "2i", 0.2457, 0.3697, 0.1183], ["H", "2i", 0.3211, 0.5194, 0.7827], ["H", "2i", 0.3659, 0.9586, 0.6533], ["H", "2i", 0.4548, 0.3507, 0.4358], ["H", "2i", 0.4886, 0.8054, 0.2939], ["C", "2i", 0.0661, 0.1397, 0.2773], ["C", "2i", 0.0931, 0.5719, 0.6145], ["C", "2i", 0.1941, 0.5433, 0.2359], ["C", "2i", 0.2028, 0.0862, 0.4389], ["C", "2i", 0.2171, 0.19, 0.962], ["C", "2i", 0.2153, 0.3738, 0.9129], ["C", "2i", 0.2521, 0.5377, 0.3267], ["C", "2i", 0.2954, 0.3677, 0.1861], ["C", "2i", 0.3246, 0.0091, 0.9179], ["C", "2i", 0.3206, 0.3762, 0.8206], ["C", "2i", 0.4123, 0.3578, 0.3658], ["C", "2i", 0.4277, 0.1942, 0.7778], ["C", "2i", 0.4327, 0.0058, 0.8254], ["C", "2i", 0.4587, 0.1834, 0.2247], ["C", "2i", 0.4865, 0.819, 0.6848], ["O", "2i", -0.0005, 0.9456, 0.7592], ["O", "2i", 0.2243, 0.9658, 0.5068], ["O", "2i", 0.2626, 0.475, 0.5808], ["Br", "2i", 0.3119, 0.7662, 0.9879]], "relaxed_in": "r²SCAN+rVV10", "starting_structure": "a measured one from the Crystallography Open Database"}, "values": {"electron_mass_mₑ": 4.3, "electron_masses_by_direction_mₑ": {"along b": 2.2, "at 8° from the normal to the bc plane": 4.4, "normal to the ab plane": 47}, "electron_density_of_states_mass_mₑ": 3.5, "effective_density_of_conduction_states_at_300_K_per_cm3": 1.6e+20, "conduction_bottom_at": "Γ", "distance_to_the_next_conduction_band_eV": 0.08, "hole_mass_mₑ": "over 50", "hole_masses_by_direction_mₑ": {"at 13° from the normal to the bc plane": 38, "at 18° from b": "over 50", "at 12° from the normal to the ab plane": "over 50"}, "hole_density_of_states_mass_mₑ": 19, "effective_density_of_valence_states_at_300_K_per_cm3": 2e+21, "valence_top_at": "zone-boundary point k = (0, 0.5, 0.5)", "distance_to_the_next_valence_band_eV": 0.0}, "ground_state": {"method": "r²SCAN+rVV10", "program": "dft", "energy_above_hull_meV_per_atom": 320, "magnetic_order": "none"}, "notes_on_the_results": {"notes": ["Holes, whose edge lies at the zone-boundary point k = (0, 0.5, 0.5): 38.5 mₑ at 13° from the normal to the bc plane, 63 at 18° from b and 71 at 12° from the normal to the ab plane, with a harmonic mean of 54. Their density-of-states mass, with all bands and valleys, is 18.5 mₑ. At the edge's own wavevector, the next band lies 0.05 eV lower. Among the states within 0.1 eV of the edge, that vertical distance falls to zero.", "The interpolation failed our checks on a uniform k-mesh of 96 points, so these masses are from one of 224, with any finer points near the band edges."], "on_the_method": {"known_error": "We have no test on crystals of molecules or on bands as narrow as its electrons' and holes', whose masses depend strongly on the functional, and whose real carriers often hop as small polarons."}}, "run_times": {"this_property": ["r²SCAN+rVV10 single point with band energies, 8 runs (58 atoms, 18 k-points): from 30 s (bands at 52 k-points) to 2.5 min (bands at 320 k-points) on 16 vCPUs (Intel Xeon), summing to 12 min.", "BoltzTraP2, band interpolation and Boltzmann transport, 2 runs (58 atoms, 9 bands): 3 s (132 irreducible k-points) and 5 s (681 irreducible k-points) on 4 vCPUs (AMD EPYC).", "Together these used 3.1 vCPU-hours."]}}